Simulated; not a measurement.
{"formula": "Sr2PdGa3", "space_group": "Pmm2", "property": "orbital make-up of the electronic states", "method": {"name": "r²SCAN, with Löwdin's projections of the states", "program": "our DFT code", "known_error": "In our tests on 61 crystals, our DFT code and VASP agreed within 0.05 eV on a centre and 1 point on a share nine times in ten, but another choice of orbitals often changes a share by 10 to 60% of itself, and typically moves a centre by 0.1 eV, or by 0.3 for an early metal's d and 0.7 for a metal's p."}, "notes": ["Our DFT code projects the states on free atoms' orbitals, made orthogonal by Löwdin's method, and our own script averages over energy, so counts and shares are approximate.", "A shell's centre is the mean energy of the middle 80% of its filled states, over all its element's atoms, and its marks are the means around their 10% and 90% points. Its count includes its share of the bonds, so a formally empty shell has one too.", "Energies are from the Fermi level, and states are counted down to −12 eV, or −17 for Ga 4s and Ga 4p. A shell may have gaps between its marks, so its centre is a mean and needn't be a level. Weight in a distant band can pull a mark far out, and the centre too.", "Densities of states are of both spins, and are converged to about 5%, except beside narrow peaks and in dips. Those at the Fermi level are averaged over about 0.1 eV, so beside a steep edge they take in its tail.", "The rest of the states lies in shells that aren't named, such as most elements' outer s, or in no orbital, as between the atoms. Most metals' empty p shells aren't projected on, so their neighbours' counts and shares take in part of that weight.", "The empty d shell of Sr is projected on for the shares, and not for the counts.", "The d shell of Sr is wide enough to take in part of the neighbours' states, so its weight at the Fermi level can be too high."], "values": {"filled_shells": {"Pd 4d": {"electrons_per_atom": 9.5, "centre_eV": -2.97, "lower_mark_eV": -3.7, "upper_mark_eV": -2.1}, "Ga 4s": {"electrons_per_atom": 1.3, "centre_eV": -6.28, "lower_mark_eV": -8.3, "upper_mark_eV": -2.2}, "Ga 4p": {"electrons_per_atom": 2.5, "centre_eV": -2.02, "lower_mark_eV": -5.8, "upper_mark_eV": -0.3}}, "states_at_the_fermi_level_per_eV_per_atom": 0.57, "mean_states_per_eV_per_atom_in_ranges_from_the_fermi_level": {"−1.5 to 0 eV": 0.53, "−0.3 to 0 eV": 0.55, "0 to 0.3 eV": 0.55, "0 to 1.5 eV": 0.47}, "shares_at_the_fermi_level_percent": {"Ga 4p": 57, "Sr 4d": 27, "Pd 4d": 7, "Ga 4s": 3, "the rest": 6}, "states_at_the_fermi_level_per_eV_per_atom_of_its_element": {"Sr 4d": 0.47, "Pd 4d": 0.23, "Ga 4s": 0.036, "Ga 4p": 0.64}}, "structure": {"cell": {"a": 4.607, "b": 4.33, "c": 7.571}, "sites": [["Sr", "1a", 0, 0, 0], ["Sr", "1b", 0, 0.5, 0.4903], ["Pd", "1c", 0.5, 0, 0.3276], ["Ga", "1c", 0.5, 0, 0.6626], ["Ga", "1d", 0.5, 0.5, 0.1596], ["Ga", "1d", 0.5, 0.5, 0.8253]], "relaxed_in": "r²SCAN", "starting_structure": "a calculated one from the Alexandria database"}, "ground_state": {"method": "r²SCAN", "program": "our DFT code", "energy_above_hull_meV_per_atom": 41, "magnetic_order": "none"}, "notes_on_the_results": {"notes": ["Within 1.5 eV of the Fermi level the density of states, per eV and atom and averaged over about 0.1 eV, is highest (0.70) at −0.45 eV. Within 1.5 eV of the Fermi level it is lowest (0.38) at −1.25 eV."]}, "run_times": {"this_property": ["Our DFT code, r²SCAN single point with density of states, 2 runs (6 atoms, 320 k-points, 1,890-point k-mesh for the density of states): 14 to 25 s each on 16 vCPUs.", "Of these, the runs added for the analysis of the shells (methods run: r²SCAN) used 3.7 vCPU-minutes.", "Of these, the runs added for the analysis of the Fermi level (methods run: r²SCAN) used 6.7 vCPU-minutes.", "A calculation may also rest on runs that weren't added for it."]}}